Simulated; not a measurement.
{"material": "Mo on CdTe(001)", "family": "semiconductors under one contact", "design": {"semiconductor": "CdTe", "face": "(001)", "contact": "Mo"}, "name": "Mo on CdTe(001)", "semiconductor": "CdTe", "semiconductor_face": "(001)", "contact": "Mo", "contact_structure": "bcc", "contact_space_group": "Im-3m", "spin": "none, so any magnetic order is left out", "terminating_element": null, "segregated_element": null, "method": "Periodic cells of alternating semiconductor and contact, each with two interfaces and its own orientation of the contact, which takes the strain. The learned potential PET-MAD chose each cell's endings and arrangement. Our DFT code then relaxed all but the semiconductor's middle in r²SCAN (PAW, 480 eV). A barrier joins r²SCAN's Fermi level to the bulk's HSE06 band edges through the electrostatic potential in that middle, with spin–orbit coupling in the valence edge. It and the interface energy are means of the cell's two interfaces. The interface energy is against the bulk semiconductor and the strained contact, whose strain energy is the learned potential's, at the chemical potentials given, which are in the middle of any range that is left free, and against the pure element for any added atoms. That with no reservoir has each cell at the potentials that favour it least, of those that the two crystals allow. A relaxation has settled once its forces are under 0.12 eV/Å and the next step promises under 0.03 eV, or once they are under 0.35 eV/Å and two steps have gained under 0.03 eV.", "check_against_measurements": {"summary": "The calculated electron barriers were compared with 84 published values, for cleanly laid metals and a few silicides on 16 semiconductors, and their difference between two semiconductors under one contact was 0.42 eV off (root mean square), or 0.38 eV without two partly finished cases. Diamond, SiC, GaN and ZnO were then set aside, as their barriers had been 0.6 to 1.2 eV off in separate checks of changing the contact, and on the other eleven it was 0.30 eV off, against 0.58 eV for predicting none, with barriers that were 0.16 eV too low on average, and nearly 0.4 eV on ZnS, ZnTe and CdTe. The difference between two contacts on one III–V crystal was worse than predicting none, and so was that between two nitrides or other such compounds on Si or Ge. On Ge, counting a later comparison, six of the seven contacts that were calculated under 0.35 eV measure 0.49 to 0.60. The ordered alloys, InAs, GaSb, AlSb, AlP, BP, BAs, BeTe, CdSe, the polar faces of CdS, compound contacts on any of these but Si and Ge, hole barriers, interface energies and the effect of changing the face are unchecked.", "properties": {"electron barrier": {"bar": "missed, with an error in a change of 0.42 eV, against a bar of 0.40 and 1.50 for predicting no change, once two partly finished cases are counted", "least_change_taken_as_resolved": "0.45 eV"}}, "failed": {"a barrier's change between two contacts on one III–V crystal": "an error in a change of 0.22 eV, against a bar of 0.40 and 0.17 for predicting no change", "a barrier's change between two nitrides or other such compounds on Si or Ge": "an error in a change of 0.36 eV, against a bar of 0.40 and 0.26 for predicting no change"}}, "notes": ["every interface is clean and at 0 K; the search lets the outer 3 to 4 Å of each crystal mix, which for a reactive metal can take up most or all of the contact, as that may be only 11 Å thick", "the search is short and can miss the lowest arrangement, and the barriers have no image lowering or band bending", "the k-mesh is shifted to leave out the zone's centre, so states at a band's very edge aren't sampled; a negative barrier means that the Fermi level lies in the band, and its size is rough", "VASP supplied the band edges' small steps from the k-mesh to the true extrema, and the spin–orbit shift"], "caution": "Some of these results are doubtful; see the notes after them.", "electron_barrier_eV": 0.55, "hole_barrier_eV": 0.69, "hse06_band_gap_eV": 1.24, "interface_energy_J_per_m2": 1.59, "interface_energy_with_no_reservoir_J_per_m2": 2.01, "values_are": "means over the cells", "cells_without_a_result": 0, "barrier_standard_error_eV": 0.21, "barrier_standard_error_is": "from these cells' scatter", "chemical_potentials_against_the_elements_eV": {"Cd": -0.57, "Te": -0.57, "Mo": 0.0}, "cells": [{"contact_face": "(110)", "contact_strains_percent": [4.1, -1.8], "area_angstrom2": 86.1, "formula": "Cd29Mo72Te34", "electron_barrier_eV": 0.16, "hole_barrier_eV": 1.08, "interface_energy_J_per_m2": 1.49, "rough_electron_barriers_at_the_semiconductors_upper_and_lower_faces_from_the_field_in_its_middle_eV": [-0.08, 0.39], "depth_of_the_deepest_atom_whose_bonding_differs_from_the_bulks_angstrom": 3.4, "k_mesh": [4, 2, 1], "largest_force_eV_per_angstrom": 0.097, "relaxation_settled": true, "thickest_mixed_layer_angstrom": 0.0, "contact_atoms": 72, "contact_atoms_over_3.6_angstrom_from_the_semiconductors": 48, "structure_from_the_learned_potential": {"lattice_angstrom": [[4.639, 4.639, 0.0], [-9.278, 9.278, 0.0], [-0.491, -3.117, 38.176]], "species": ["Mo", "Mo", "Mo", "Mo", "Mo", "Mo", "Mo", "Mo", "Mo", "Mo", "Mo", "Mo", "Mo", "Mo", "Mo", "Mo", "Mo", "Mo", "Mo", "Mo", "Mo", "Mo", "Mo", "Mo", "Te", "Te", "Te", "Te", "Cd", "Cd", "Cd", "Cd", "Cd", "Te", "Te", "Te", "Te", "Cd", "Cd", "Cd", "Cd", "Te", "Te", "Te", "Te", "Cd", "Cd", "Cd", "Cd", "Te", "Te", "Te", "Te", "Cd", "Cd", "Cd", "Cd", "Te", "Te", "Te", "Te", "Cd", "Cd", "Cd", "Cd", "Te", "Te", "Te", "Te", "Cd", "Cd", "Cd", "Cd", "Te", "Te", "Te", "Te", "Cd", "Cd", "Cd", "Cd", "Te", "Te", "Te", "Te", "Te", "Te", "Mo", "Mo", "Mo", "Mo", "Mo", "Mo", "Mo", "Mo", "Mo", "Mo", "Mo", "Mo", "Mo", "Mo", "Mo", "Mo", "Mo", "Mo", "Mo", "Mo", "Mo", "Mo", "Mo", "Mo", "Mo", "Mo", "Mo", "Mo", "Mo", "Mo", "Mo", "Mo", "Mo", "Mo", "Mo", "Mo", "Mo", "Mo", "Mo", "Mo", "Mo", "Mo", "Mo", "Mo", "Mo", "Mo", "Mo", "Mo"], "cartesian_positions_angstrom": [[-4.794, 10.604, -15.532], [0.995, 7.125, -15.525], [-0.976, 2.146, -15.52], [-4.458, 7.938, -15.537], [-2.117, 10.25, -15.498], [-7.134, 8.296, -15.492], [-1.739, 7.538, -15.491], [-7.516, 11.01, -15.485], [4.067, 4.063, -15.483], [-4.045, 5.206, -15.491], [1.357, 4.446, -15.476], [-1.338, 4.826, -15.482], [-0.543, 8.633, -13.386], [0.563, 0.638, -13.383], [-6.292, 12.125, -13.367], [-2.967, 6.421, -13.371], [-0.203, 5.986, -13.294], [0.223, 3.283, -13.29], [-5.594, 6.744, -13.303], [-3.662, 11.799, -13.302], [-2.491, 3.622, -13.277], [2.505, 5.649, -13.272], [-5.929, 9.463, -13.28], [-3.327, 9.078, -13.279], [-1.69, 9.746, -11.142], [-7.568, 8.795, -11.143], [1.886, 3.988, -11.121], [-1.871, 5.277, -11.124], [0.601, 7.547, -10.913], [-0.574, 1.705, -10.904], [-5.088, 10.886, -10.857], [-4.172, 7.652, -10.858], [0.004, 4.641, -8.659], [-4.67, 11.802, -8.272], [-4.604, 6.769, -8.269], [-0.06, 1.988, -8.134], [0.072, 7.295, -8.137], [-2.319, 11.595, -6.678], [2.481, 2.261, -6.551], [-2.313, 2.318, -6.447], [-2.468, 7.015, -6.551], [-6.959, 9.278, -4.92], [2.32, 4.639, -4.92], [-2.32, 4.639, -4.92], [-2.32, 9.278, -4.92], [0.0, 9.278, -3.28], [-4.639, 9.278, -3.28], [4.639, 4.639, -3.28], [0.0, 4.639, -3.28], [-4.639, 6.959, -1.64], [-4.639, 11.598, -1.64], [0.0, 2.32, -1.64], [0.0, 6.959, -1.64], [-2.32, 2.32, 0.0], [-2.32, 6.959, 0.0], [-2.32, 11.598, 0.0], [2.32, 2.32, 0.0], [-2.32, 4.639, 1.64], [-2.32, 9.278, 1.64], [-6.959, 9.278, 1.64], [2.32, 4.639, 1.64], [4.639, 4.639, 3.28], [0.0, 4.639, 3.28], [0.0, 9.278, 3.28], [-4.639, 9.278, 3.28], [0.0, 2.32, 4.92], [0.0, 6.959, 4.92], [-4.639, 6.959, 4.92], [-4.639, 11.598, 4.92], [-2.304, 11.602, 6.511], [2.333, 2.297, 6.605], [2.299, 7.057, 6.538], [-2.307, 6.957, 6.505], [-2.657, 9.298, 8.05], [-2.072, 4.676, 8.187], [2.009, 4.654, 8.316], [-6.659, 9.212, 8.406], [-4.7, 4.834, 8.743], [-0.011, 0.091, 9.047], [2.137, 4.457, 11.235], [-6.59, 8.961, 11.372], [0.06, 2.017, 11.428], [-4.432, 6.618, 11.483], [-2.118, 8.919, 11.586], [-4.756, 11.67, 11.627], [1.303, 7.827, 11.717], [-0.987, 5.512, 11.728], [-2.585, 7.083, 13.579], [-0.267, 9.426, 13.587], [2.853, 6.337, 13.612], [0.495, 3.999, 13.66], [3.202, 3.648, 13.814], [-3.357, 12.571, 13.83], [-5.713, 10.224, 13.839], [-5.383, 7.583, 13.832], [0.955, 1.253, 13.849], [-3.053, 9.904, 13.854], [-2.193, 4.383, 13.883], [0.138, 6.698, 13.904], [-4.128, 8.657, 15.953], [-1.812, 10.979, 15.956], [-0.656, 2.844, 15.944], [-1.452, 8.286, 15.939], [4.341, 4.812, 15.97], [-3.771, 5.966, 15.952], [2.038, 2.505, 15.98], [1.644, 5.176, 15.965], [1.261, 7.889, 15.992], [-1.063, 5.573, 15.997], [-4.541, 11.397, 16.039], [-6.844, 9.066, 16.067], [0.862, 1.338, 18.229], [0.491, 4.028, 18.208], [-5.297, 7.499, 18.22], [-5.692, 10.212, 18.221], [3.187, 3.654, 18.227], [2.812, 6.347, 18.206], [-2.212, 4.41, 18.191], [-2.607, 7.126, 18.19], [-2.981, 9.82, 18.211], [-3.374, 12.538, 18.221], [0.1, 6.738, 18.197], [-0.285, 9.444, 18.191], [2.041, 2.481, 20.439], [1.637, 5.196, 20.433], [-4.15, 8.668, 20.438], [-4.531, 11.374, 20.446], [4.353, 4.803, 20.448], [-0.677, 2.874, 20.445], [-1.064, 5.577, 20.428], [-1.441, 8.278, 20.433], [-1.832, 10.994, 20.428], [-6.857, 9.062, 20.448], [1.261, 7.89, 20.431], [-3.756, 5.949, 20.423]]}, "structure_relaxed_in_r2scan": {"lattice_angstrom": [[4.639, 4.639, 0.0], [-9.278, 9.278, 0.0], [-0.49, -3.118, 38.11]], "species": ["Mo", "Mo", "Mo", "Mo", "Mo", "Mo", "Mo", "Mo", "Mo", "Mo", "Mo", "Mo", "Mo", "Mo", "Mo", "Mo", "Mo", "Mo", "Mo", "Mo", "Mo", "Mo", "Mo", "Mo", "Te", "Te", "Te", "Te", "Cd", "Cd", "Cd", "Cd", "Cd", "Te", "Te", "Te", "Te", "Cd", "Cd", "Cd", "Cd", "Te", "Te", "Te", "Te", "Cd", "Cd", "Cd", "Cd", "Te", "Te", "Te", "Te", "Cd", "Cd", "Cd", "Cd", "Te", "Te", "Te", "Te", "Cd", "Cd", "Cd", "Cd", "Te", "Te", "Te", "Te", "Cd", "Cd", "Cd", "Cd", "Te", "Te", "Te", "Te", "Cd", "Cd", "Cd", "Cd", "Te", "Te", "Te", "Te", "Te", "Te", "Mo", "Mo", "Mo", "Mo", "Mo", "Mo", "Mo", "Mo", "Mo", "Mo", "Mo", "Mo", "Mo", "Mo", "Mo", "Mo", "Mo", "Mo", "Mo", "Mo", "Mo", "Mo", "Mo", "Mo", "Mo", "Mo", "Mo", "Mo", "Mo", "Mo", "Mo", "Mo", "Mo", "Mo", "Mo", "Mo", "Mo", "Mo", "Mo", "Mo", "Mo", "Mo", "Mo", "Mo", "Mo", "Mo", "Mo", "Mo"], "cartesian_positions_angstrom": [[-4.797, 10.606, -15.531], [0.986, 7.126, -15.523], [-0.981, 2.143, -15.518], [-4.46, 7.934, -15.537], [-2.118, 10.241, -15.498], [-7.137, 8.302, -15.491], [-1.741, 7.537, -15.484], [-7.515, 11.004, -15.475], [4.068, 4.062, -15.476], [-4.044, 5.202, -15.487], [1.366, 4.439, -15.476], [-1.345, 4.829, -15.483], [-0.546, 8.634, -13.358], [0.564, 0.625, -13.361], [-6.302, 12.128, -13.345], [-2.965, 6.414, -13.35], [-0.261, 5.986, -13.304], [0.27, 3.283, -13.318], [-5.601, 6.686, -13.314], [-3.655, 11.846, -13.317], [-2.481, 3.658, -13.271], [2.492, 5.621, -13.285], [-5.948, 9.447, -13.281], [-3.305, 9.101, -13.281], [-1.686, 9.73, -11.104], [-7.578, 8.81, -11.112], [1.87, 3.983, -11.095], [-1.868, 5.293, -11.084], [0.692, 7.435, -10.948], [-0.682, 1.84, -10.956], [-4.992, 10.833, -10.892], [-4.274, 7.715, -10.897], [-0.008, 4.641, -8.586], [-4.68, 11.799, -8.273], [-4.593, 6.763, -8.274], [-0.077, 1.969, -8.155], [0.082, 7.311, -8.15], [-2.317, 11.597, -6.721], [2.454, 2.257, -6.576], [-2.316, 2.319, -6.47], [-2.451, 7.021, -6.576], [-6.959, 9.278, -4.92], [2.32, 4.639, -4.92], [-2.32, 4.639, -4.92], [-2.32, 9.278, -4.92], [0.0, 9.278, -3.28], [-4.639, 9.278, -3.28], [4.639, 4.639, -3.28], [0.0, 4.639, -3.28], [-4.639, 6.959, -1.64], [-4.639, 11.598, -1.64], [0.0, 2.32, -1.64], [0.0, 6.959, -1.64], [-2.32, 2.32, 0.0], [-2.32, 6.959, 0.0], [-2.32, 11.598, 0.0], [2.32, 2.32, 0.0], [-2.32, 4.639, 1.64], [-2.32, 9.278, 1.64], [-6.959, 9.278, 1.64], [2.32, 4.639, 1.64], [4.639, 4.639, 3.28], [0.0, 4.639, 3.28], [0.0, 9.278, 3.28], [-4.639, 9.278, 3.28], [0.0, 2.32, 4.92], [0.0, 6.959, 4.92], [-4.639, 6.959, 4.92], [-4.639, 11.598, 4.92], [-2.31, 11.62, 6.533], [2.326, 2.278, 6.635], [2.303, 7.038, 6.559], [-2.309, 6.959, 6.518], [-2.633, 9.301, 8.065], [-2.044, 4.673, 8.18], [2.035, 4.648, 8.322], [-6.646, 9.216, 8.399], [-4.67, 4.826, 8.739], [0.012, 0.019, 9.126], [2.111, 4.5, 11.278], [-6.662, 8.99, 11.467], [0.07, 2.002, 11.412], [-4.47, 6.649, 11.499], [-2.097, 8.903, 11.605], [-4.739, 11.654, 11.6], [1.286, 7.832, 11.748], [-1.002, 5.528, 11.758], [-2.608, 7.11, 13.641], [-0.286, 9.441, 13.628], [2.858, 6.337, 13.638], [0.49, 3.986, 13.686], [3.188, 3.65, 13.838], [-3.392, 12.544, 13.855], [-5.68, 10.264, 13.878], [-5.387, 7.584, 13.858], [0.949, 1.248, 13.866], [-3.051, 9.888, 13.863], [-2.197, 4.382, 13.902], [0.148, 6.686, 13.918], [-4.131, 8.654, 15.953], [-1.81, 10.974, 15.952], [-0.666, 2.843, 15.93], [-1.448, 8.269, 15.93], [4.34, 4.817, 15.963], [-3.767, 5.958, 15.948], [2.029, 2.501, 15.986], [1.64, 5.175, 15.96], [1.251, 7.9, 16.01], [-1.072, 5.573, 16.012], [-4.549, 11.396, 16.052], [-6.848, 9.06, 16.083], [0.853, 1.342, 18.204], [0.492, 4.025, 18.205], [-5.294, 7.49, 18.206], [-5.69, 10.209, 18.192], [3.177, 3.656, 18.211], [2.813, 6.34, 18.194], [-2.215, 4.402, 18.172], [-2.62, 7.133, 18.192], [-2.977, 9.812, 18.194], [-3.373, 12.537, 18.187], [0.098, 6.731, 18.168], [-0.3, 9.454, 18.196], [2.045, 2.475, 20.42], [1.632, 5.196, 20.406], [-4.158, 8.672, 20.419], [-4.54, 11.374, 20.412], [4.358, 4.796, 20.433], [-0.68, 2.873, 20.427], [-1.067, 5.577, 20.4], [-1.438, 8.273, 20.415], [-1.84, 11.001, 20.405], [-6.861, 9.056, 20.402], [1.259, 7.89, 20.398], [-3.757, 5.943, 20.401]]}}, {"contact_face": "(110)", "contact_strains_percent": [4.1, -1.8], "area_angstrom2": 86.1, "formula": "Cd28Mo71Te33", "electron_barrier_eV": 1.13, "hole_barrier_eV": 0.12, "interface_energy_J_per_m2": 1.53, "rough_electron_barriers_at_the_semiconductors_upper_and_lower_faces_from_the_field_in_its_middle_eV": [1.51, 0.74], "k_mesh": [4, 4, 1], "largest_force_eV_per_angstrom": 0.062, "relaxation_settled": true, "thickest_mixed_layer_angstrom": 0.0, "contact_atoms": 71, "contact_atoms_over_3.6_angstrom_from_the_semiconductors": 44, "structure_from_the_learned_potential": {"lattice_angstrom": [[9.278, 0.0, 0.0], [0.0, 9.278, 0.0], [-1.656, 2.711, 37.51]], "species": ["Mo", "Mo", "Mo", "Mo", "Mo", "Mo", "Mo", "Mo", "Mo", "Mo", "Mo", "Mo", "Mo", "Mo", "Mo", "Mo", "Mo", "Mo", "Mo", "Mo", "Mo", "Mo", "Mo", "Te", "Te", "Te", "Te", "Te", "Cd", "Cd", "Cd", "Cd", "Te", "Te", "Te", "Te", "Cd", "Cd", "Cd", "Cd", "Te", "Te", "Te", "Te", "Cd", "Cd", "Cd", "Cd", "Te", "Te", "Te", "Te", "Cd", "Cd", "Cd", "Cd", "Te", "Te", "Te", "Te", "Cd", "Cd", "Cd", "Cd", "Te", "Te", "Te", "Te", "Cd", "Cd", "Cd", "Cd", "Te", "Te", "Te", "Te", "Cd", "Cd", "Cd", "Cd", "Te", "Te", "Te", "Te", "Mo", "Mo", "Mo", "Mo", "Mo", "Mo", "Mo", "Mo", "Mo", "Mo", "Mo", "Mo", "Mo", "Mo", "Mo", "Mo", "Mo", "Mo", "Mo", "Mo", "Mo", "Mo", "Mo", "Mo", "Mo", "Mo", "Mo", "Mo", "Mo", "Mo", "Mo", "Mo", "Mo", "Mo", "Mo", "Mo", "Mo", "Mo", "Mo", "Mo", "Mo", "Mo", "Mo", "Mo", "Mo", "Mo", "Mo", "Mo"], "cartesian_positions_angstrom": [[7.82, 2.727, -15.528], [3.203, 2.688, -15.499], [0.89, 4.24, -15.459], [7.819, 5.798, -15.474], [5.487, 1.149, -15.471], [5.522, 4.263, -15.479], [0.872, 1.162, -15.439], [7.793, 8.897, -15.451], [3.206, 5.794, -15.422], [0.884, 7.352, -15.404], [5.486, 7.363, -15.407], [3.185, 8.887, -15.391], [7.76, 1.202, -13.423], [3.259, 4.24, -13.379], [7.865, 4.29, -13.369], [0.828, 5.8, -13.32], [0.774, 8.881, -13.294], [5.505, 2.718, -13.311], [5.546, 5.789, -13.289], [7.844, 7.327, -13.278], [3.28, 1.136, -13.276], [5.523, 8.903, -13.228], [3.238, 7.318, -13.07], [0.876, 2.676, -12.989], [7.484, 9.066, -11.147], [2.462, 5.413, -11.086], [6.337, 4.249, -11.092], [2.292, 9.04, -11.043], [8.814, 5.986, -10.766], [5.034, 7.08, -10.718], [4.535, 1.769, -10.686], [0.095, 0.027, -8.698], [-0.002, 2.651, -8.241], [9.257, 6.672, -8.06], [4.581, 2.829, -8.15], [4.716, 7.768, -8.108], [6.904, 2.3, -6.634], [6.823, 6.915, -6.51], [2.316, 2.3, -6.592], [2.542, 6.891, -6.572], [6.959, 4.639, -4.92], [6.959, 9.278, -4.92], [2.32, 4.639, -4.92], [2.32, 9.278, -4.92], [0.0, 0.0, -3.28], [0.0, 4.639, -3.28], [4.639, 0.0, -3.28], [4.639, 4.639, -3.28], [0.0, 2.32, -1.64], [0.0, 6.959, -1.64], [4.639, 2.32, -1.64], [4.639, 6.959, -1.64], [2.32, 6.959, 0.0], [2.32, 2.32, 0.0], [6.959, 6.959, 0.0], [6.959, 2.32, 0.0], [2.32, 9.278, 1.64], [2.32, 4.639, 1.64], [6.959, 9.278, 1.64], [6.959, 4.639, 1.64], [4.639, 4.639, 3.28], [4.639, 0.0, 3.28], [9.278, 4.639, 3.28], [9.278, 0.0, 3.28], [4.639, 6.959, 4.92], [4.639, 2.32, 4.92], [9.278, 6.959, 4.92], [9.278, 2.32, 4.92], [7.028, 2.317, 6.61], [7.019, 6.959, 6.623], [2.388, 2.317, 6.609], [2.38, 6.959, 6.623], [1.753, 4.623, 8.08], [6.392, 4.623, 8.08], [1.746, 0.012, 8.081], [6.386, 0.012, 8.082], [7.381, 0.028, 10.599], [2.735, 4.611, 10.6], [2.739, 0.03, 10.599], [7.376, 4.613, 10.6], [4.666, 2.321, 10.978], [0.026, 2.321, 10.979], [0.729, 6.958, 11.014], [5.367, 6.958, 11.014], [3.846, 0.765, 13.181], [8.486, 0.765, 13.183], [3.844, 3.876, 13.186], [8.484, 3.876, 13.186], [1.538, 5.405, 13.192], [6.177, 5.405, 13.191], [6.178, 8.516, 13.193], [1.538, 8.516, 13.194], [6.217, 2.321, 13.2], [1.577, 2.321, 13.2], [8.439, 6.96, 13.216], [3.799, 6.96, 13.217], [6.144, 6.961, 15.34], [3.876, 2.321, 15.34], [8.516, 2.32, 15.343], [1.504, 6.96, 15.343], [1.542, 0.782, 15.353], [6.179, 0.783, 15.351], [8.484, 5.419, 15.355], [6.178, 3.86, 15.354], [3.844, 5.42, 15.354], [8.486, 8.503, 15.358], [1.539, 3.86, 15.356], [3.846, 8.502, 15.357], [6.178, 2.324, 17.591], [1.535, 2.322, 17.599], [8.494, 3.869, 17.603], [6.167, 5.415, 17.593], [3.849, 3.868, 17.599], [1.53, 5.413, 17.6], [8.484, 6.962, 17.595], [6.173, 8.512, 17.604], [3.843, 6.964, 17.59], [1.525, 8.511, 17.609], [8.493, 0.777, 17.597], [3.851, 0.777, 17.6], [6.177, 3.867, 19.804], [1.521, 3.86, 19.834], [8.495, 5.413, 19.811], [6.178, 6.97, 19.812], [3.847, 5.414, 19.812], [1.53, 6.968, 19.819], [8.498, 8.509, 19.837], [6.175, 0.777, 19.816], [3.844, 8.517, 19.81], [1.527, 0.779, 19.836], [8.488, 2.323, 19.838], [3.846, 2.318, 19.827]]}, "structure_relaxed_in_r2scan": {"lattice_angstrom": [[9.278, 0.0, 0.0], [0.0, 9.278, 0.0], [-1.665, 2.722, 37.449]], "species": ["Mo", "Mo", "Mo", "Mo", "Mo", "Mo", "Mo", "Mo", "Mo", "Mo", "Mo", "Mo", "Mo", "Mo", "Mo", "Mo", "Mo", "Mo", "Mo", "Mo", "Mo", "Mo", "Mo", "Te", "Te", "Te", "Te", "Te", "Cd", "Cd", "Cd", "Cd", "Te", "Te", "Te", "Te", "Cd", "Cd", "Cd", "Cd", "Te", "Te", "Te", "Te", "Cd", "Cd", "Cd", "Cd", "Te", "Te", "Te", "Te", "Cd", "Cd", "Cd", "Cd", "Te", "Te", "Te", "Te", "Cd", "Cd", "Cd", "Cd", "Te", "Te", "Te", "Te", "Cd", "Cd", "Cd", "Cd", "Te", "Te", "Te", "Te", "Cd", "Cd", "Cd", "Cd", "Te", "Te", "Te", "Te", "Mo", "Mo", "Mo", "Mo", "Mo", "Mo", "Mo", "Mo", "Mo", "Mo", "Mo", "Mo", "Mo", "Mo", "Mo", "Mo", "Mo", "Mo", "Mo", "Mo", "Mo", "Mo", "Mo", "Mo", "Mo", "Mo", "Mo", "Mo", "Mo", "Mo", "Mo", "Mo", "Mo", "Mo", "Mo", "Mo", "Mo", "Mo", "Mo", "Mo", "Mo", "Mo", "Mo", "Mo", "Mo", "Mo", "Mo", "Mo"], "cartesian_positions_angstrom": [[7.823, 2.722, -15.532], [3.225, 2.675, -15.491], [0.903, 4.233, -15.494], [7.832, 5.788, -15.498], [5.498, 1.134, -15.478], [5.524, 4.25, -15.495], [0.866, 1.134, -15.454], [7.799, 8.884, -15.489], [3.232, 5.782, -15.452], [0.884, 7.34, -15.42], [5.486, 7.353, -15.43], [3.197, 8.868, -15.439], [7.752, 1.172, -13.437], [3.267, 4.242, -13.387], [7.84, 4.266, -13.396], [0.847, 5.803, -13.339], [0.797, 8.864, -13.301], [5.488, 2.707, -13.301], [5.582, 5.772, -13.324], [7.856, 7.324, -13.302], [3.292, 1.106, -13.303], [5.543, 8.878, -13.267], [3.155, 7.313, -13.129], [0.882, 2.679, -13.045], [7.494, 9.077, -11.131], [2.47, 5.42, -11.079], [6.382, 4.226, -11.088], [2.366, 9.016, -11.035], [8.798, 6.052, -10.793], [5.067, 7.054, -10.76], [4.354, 1.941, -10.689], [0.076, -0.002, -8.557], [-0.012, 2.642, -8.268], [9.271, 6.622, -8.057], [4.544, 2.91, -8.122], [4.737, 7.784, -8.131], [6.893, 2.305, -6.628], [6.824, 6.917, -6.509], [2.291, 2.304, -6.57], [2.581, 6.897, -6.562], [6.959, 4.639, -4.92], [6.959, 9.278, -4.92], [2.32, 4.639, -4.92], [2.32, 9.278, -4.92], [0.0, 0.0, -3.28], [0.0, 4.639, -3.28], [4.639, 0.0, -3.28], [4.639, 4.639, -3.28], [0.0, 2.32, -1.64], [0.0, 6.959, -1.64], [4.639, 2.32, -1.64], [4.639, 6.959, -1.64], [2.32, 6.959, 0.0], [2.32, 2.32, 0.0], [6.959, 6.959, 0.0], [6.959, 2.32, 0.0], [2.32, 9.278, 1.64], [2.32, 4.639, 1.64], [6.959, 9.278, 1.64], [6.959, 4.639, 1.64], [4.639, 4.639, 3.28], [4.639, 0.0, 3.28], [9.278, 4.639, 3.28], [9.278, 0.0, 3.28], [4.639, 6.959, 4.92], [4.639, 2.32, 4.92], [9.278, 6.959, 4.92], [9.278, 2.32, 4.92], [7.023, 2.319, 6.601], [7.014, 6.957, 6.617], [2.384, 2.323, 6.597], [2.375, 6.959, 6.616], [1.726, 4.625, 8.092], [6.368, 4.624, 8.1], [1.733, 0.018, 8.09], [6.372, 0.013, 8.1], [7.432, -0.01, 10.611], [2.778, 4.657, 10.605], [2.776, -0.013, 10.605], [7.442, 4.662, 10.606], [4.655, 2.32, 10.975], [0.025, 2.323, 10.969], [0.711, 6.967, 11.009], [5.341, 6.962, 11.008], [3.833, 0.776, 13.2], [8.468, 0.777, 13.21], [3.836, 3.866, 13.202], [8.471, 3.861, 13.209], [1.551, 5.41, 13.212], [6.182, 5.408, 13.205], [6.188, 8.504, 13.21], [1.556, 8.508, 13.22], [6.206, 2.321, 13.228], [1.568, 2.324, 13.229], [8.443, 6.955, 13.24], [3.798, 6.955, 13.231], [6.138, 6.961, 15.365], [3.872, 2.319, 15.373], [8.508, 2.319, 15.376], [1.496, 6.961, 15.37], [1.549, 0.784, 15.355], [6.176, 0.784, 15.354], [8.466, 5.418, 15.36], [6.182, 3.862, 15.365], [3.833, 5.42, 15.357], [8.472, 8.499, 15.36], [1.546, 3.859, 15.362], [3.838, 8.499, 15.367], [6.17, 2.324, 17.571], [1.526, 2.324, 17.576], [8.497, 3.863, 17.574], [6.158, 5.417, 17.561], [3.844, 3.867, 17.579], [1.521, 5.416, 17.562], [8.484, 6.957, 17.569], [6.17, 8.516, 17.571], [3.839, 6.96, 17.564], [1.518, 8.51, 17.568], [8.489, 0.771, 17.56], [3.85, 0.775, 17.572], [6.17, 3.874, 19.76], [1.524, 3.861, 19.782], [8.49, 5.413, 19.766], [6.162, 6.971, 19.758], [3.84, 5.413, 19.788], [1.539, 6.964, 19.768], [8.499, 8.509, 19.773], [6.174, 0.777, 19.782], [3.84, 8.516, 19.766], [1.522, 0.779, 19.793], [8.486, 2.321, 19.772], [3.842, 2.319, 19.781]]}}, {"contact_face": "(100)", "contact_strains_percent": [4.1, 4.1], "area_angstrom2": 43.0, "formula": "Cd12Mo36Te18", "electron_barrier_eV": 0.33, "hole_barrier_eV": 0.91, "interface_energy_J_per_m2": 1.6, "rough_electron_barriers_at_the_semiconductors_upper_and_lower_faces_from_the_field_in_its_middle_eV": [0.11, 0.55], "k_mesh": [4, 4, 1], "largest_force_eV_per_angstrom": 0.071, "relaxation_settled": true, "thickest_mixed_layer_angstrom": 0.0, "contact_atoms": 36, "contact_atoms_over_3.6_angstrom_from_the_semiconductors": 22, "structure_from_the_learned_potential": {"lattice_angstrom": [[4.639, 4.639, 0.0], [-4.639, 4.639, 0.0], [2.364, -2.247, 39.221]], "species": ["Mo", "Mo", "Mo", "Mo", "Mo", "Mo", "Mo", "Mo", "Mo", "Mo", "Mo", "Mo", "Te", "Te", "Te", "Cd", "Te", "Te", "Cd", "Cd", "Te", "Te", "Cd", "Cd", "Te", "Te", "Cd", "Cd", "Te", "Te", "Cd", "Cd", "Te", "Te", "Cd", "Cd", "Te", "Te", "Cd", "Te", "Te", "Te", "Mo", "Mo", "Mo", "Mo", "Mo", "Mo", "Mo", "Mo", "Mo", "Mo", "Mo", "Mo", "Mo", "Mo", "Mo", "Mo", "Mo", "Mo", "Mo", "Mo", "Mo", "Mo", "Mo", "Mo"], "cartesian_positions_angstrom": [[0.036, 6.887, -16.535], [-2.261, 4.591, -16.534], [2.334, 4.591, -16.536], [0.037, 2.295, -16.535], [0.038, 9.233, -14.989], [-2.283, 6.913, -14.984], [2.355, 6.912, -14.984], [0.038, 4.592, -14.938], [-2.333, 4.594, -13.542], [0.041, 6.972, -13.542], [0.039, 2.218, -13.541], [2.41, 4.595, -13.54], [-2.285, 6.918, -11.953], [2.356, 6.915, -11.953], [0.037, 9.235, -11.855], [4.648, 4.638, -8.589], [0.007, 6.64, -8.239], [0.005, 2.632, -8.24], [-2.313, 2.319, -6.566], [2.328, 2.318, -6.568], [-2.32, 4.639, -4.92], [2.32, 4.639, -4.92], [4.639, 4.639, -3.28], [0.0, 4.639, -3.28], [0.0, 2.32, -1.64], [0.0, 6.959, -1.64], [2.32, 6.959, 0.0], [2.32, 2.32, 0.0], [-2.32, 4.639, 1.64], [2.32, 4.639, 1.64], [4.639, 4.639, 3.28], [0.0, 4.639, 3.28], [0.0, 2.32, 4.92], [0.0, 6.959, 4.92], [2.322, 6.957, 6.551], [2.322, 2.313, 6.553], [2.015, 4.637, 8.25], [-2.014, 4.635, 8.258], [-0.0, -0.01, 8.3], [0.082, 4.657, 11.861], [-2.237, 6.976, 11.937], [-2.233, 2.334, 11.939], [0.088, 2.374, 13.535], [0.088, 6.933, 13.532], [2.361, 4.653, 13.536], [-2.192, 4.655, 13.536], [-4.552, 4.658, 14.933], [0.087, 4.657, 14.966], [-2.234, 2.339, 14.974], [-2.232, 6.977, 14.974], [0.085, 2.319, 16.527], [0.084, 6.998, 16.526], [2.425, 4.658, 16.528], [-2.257, 4.658, 16.528], [-2.236, 2.339, 18.063], [-4.556, 4.658, 18.051], [0.084, 4.658, 18.04], [-2.236, 6.977, 18.063], [0.085, 6.977, 19.606], [2.399, 4.663, 19.607], [-2.234, 4.657, 19.607], [0.08, 2.343, 19.606], [-2.238, 6.981, 21.164], [0.082, 4.662, 21.15], [-4.557, 4.661, 21.15], [-2.237, 2.342, 21.171]]}, "structure_relaxed_in_r2scan": {"lattice_angstrom": [[4.639, 4.639, 0.0], [-4.639, 4.639, 0.0], [2.367, -2.258, 39.228]], "species": ["Mo", "Mo", "Mo", "Mo", "Mo", "Mo", "Mo", "Mo", "Mo", "Mo", "Mo", "Mo", "Te", "Te", "Te", "Cd", "Te", "Te", "Cd", "Cd", "Te", "Te", "Cd", "Cd", "Te", "Te", "Cd", "Cd", "Te", "Te", "Cd", "Cd", "Te", "Te", "Cd", "Cd", "Te", "Te", "Cd", "Te", "Te", "Te", "Mo", "Mo", "Mo", "Mo", "Mo", "Mo", "Mo", "Mo", "Mo", "Mo", "Mo", "Mo", "Mo", "Mo", "Mo", "Mo", "Mo", "Mo", "Mo", "Mo", "Mo", "Mo", "Mo", "Mo"], "cartesian_positions_angstrom": [[0.034, 6.916, -16.531], [-2.285, 4.598, -16.529], [2.352, 4.597, -16.529], [0.034, 2.278, -16.531], [0.034, 9.237, -14.995], [-2.286, 6.917, -14.967], [2.353, 6.917, -14.963], [0.034, 4.598, -14.991], [-2.307, 4.596, -13.56], [0.035, 6.946, -13.564], [0.032, 2.25, -13.565], [2.375, 4.6, -13.56], [-2.286, 6.918, -11.936], [2.353, 6.917, -11.926], [0.034, 9.238, -11.926], [4.644, 4.635, -8.626], [0.003, 6.646, -8.245], [0.004, 2.624, -8.252], [-2.314, 2.32, -6.578], [2.321, 2.32, -6.577], [-2.32, 4.639, -4.92], [2.32, 4.639, -4.92], [4.639, 4.639, -3.28], [0.0, 4.639, -3.28], [0.0, 2.32, -1.64], [0.0, 6.959, -1.64], [2.32, 6.959, 0.0], [2.32, 2.32, 0.0], [-2.32, 4.639, 1.64], [2.32, 4.639, 1.64], [4.639, 4.639, 3.28], [0.0, 4.639, 3.28], [0.0, 2.32, 4.92], [0.0, 6.959, 4.92], [2.32, 6.962, 6.565], [2.32, 2.318, 6.565], [2.019, 4.64, 8.25], [-2.01, 4.64, 8.257], [0.004, -0.0, 8.452], [0.079, 4.658, 11.906], [-2.239, 6.976, 11.914], [-2.238, 2.337, 11.922], [0.083, 2.357, 13.549], [0.08, 6.957, 13.549], [2.377, 4.656, 13.555], [-2.216, 4.658, 13.556], [-4.558, 4.657, 14.982], [0.081, 4.658, 14.971], [-2.238, 2.338, 14.954], [-2.238, 6.977, 14.951], [0.081, 2.337, 16.517], [0.082, 6.978, 16.517], [2.401, 4.658, 16.519], [-2.238, 4.657, 16.519], [-2.238, 2.338, 18.042], [-4.558, 4.658, 18.081], [0.081, 4.658, 18.062], [-2.238, 6.977, 18.032], [0.084, 6.975, 19.608], [2.398, 4.661, 19.608], [-2.236, 4.656, 19.608], [0.079, 2.342, 19.608], [-2.238, 6.978, 21.137], [0.081, 4.659, 21.172], [-4.558, 4.659, 21.184], [-2.238, 2.339, 21.15]]}}, {"contact_face": "(310)", "contact_strains_percent": [4.1, -1.2], "area_angstrom2": 64.6, "formula": "Cd21Mo50Te28", "electron_barrier_eV": 0.59, "hole_barrier_eV": 0.65, "interface_energy_J_per_m2": 1.76, "rough_electron_barriers_at_the_semiconductors_upper_and_lower_faces_from_the_field_in_its_middle_eV": [0.48, 0.7], "k_mesh": [4, 4, 1], "largest_force_eV_per_angstrom": 0.276, "relaxation_settled": true, "thickest_mixed_layer_angstrom": 0.0, "contact_atoms": 50, "contact_atoms_over_3.6_angstrom_from_the_semiconductors": 27, "structure_from_the_learned_potential": {"lattice_angstrom": [[4.639, 4.639, 0.0], [-9.278, 4.639, 0.0], [-0.805, -2.416, 38.399]], "species": ["Mo", "Mo", "Mo", "Mo", "Mo", "Mo", "Mo", "Mo", "Mo", "Mo", "Mo", "Mo", "Mo", "Mo", "Mo", "Te", "Te", "Te", "Te", "Te", "Cd", "Cd", "Cd", "Te", "Te", "Te", "Cd", "Cd", "Cd", "Te", "Te", "Te", "Cd", "Cd", "Cd", "Te", "Te", "Te", "Cd", "Cd", "Cd", "Te", "Te", "Te", "Cd", "Cd", "Cd", "Te", "Te", "Te", "Cd", "Cd", "Cd", "Te", "Te", "Te", "Cd", "Cd", "Cd", "Te", "Te", "Te", "Te", "Te", "Mo", "Mo", "Mo", "Mo", "Mo", "Mo", "Mo", "Mo", "Mo", "Mo", "Mo", "Mo", "Mo", "Mo", "Mo", "Mo", "Mo", "Mo", "Mo", "Mo", "Mo", "Mo", "Mo", "Mo", "Mo", "Mo", "Mo", "Mo", "Mo", "Mo", "Mo", "Mo", "Mo", "Mo", "Mo"], "cartesian_positions_angstrom": [[-3.371, 8.658, -16.323], [-5.717, 6.36, -16.286], [-1.046, 3.997, -16.299], [1.286, 6.329, -16.297], [-1.299, 6.586, -15.406], [-3.606, 4.256, -15.348], [3.399, 4.28, -15.298], [1.002, 1.897, -15.295], [-6.2, 4.552, -14.306], [-3.911, 6.834, -14.292], [-1.521, 2.144, -14.242], [0.869, 4.439, -14.215], [-1.83, 4.953, -13.564], [-4.297, 2.49, -13.547], [-8.71, 4.694, -13.412], [-6.5, 7.151, -13.087], [-4.158, 4.819, -12.176], [-2.114, 7.411, -12.15], [-0.366, 3.296, -11.997], [1.932, 5.694, -11.919], [-9.094, 4.678, -10.464], [-0.994, 4.461, -9.23], [-3.75, 4.802, -9.2], [-0.009, 6.933, -8.198], [-4.655, 7.255, -8.259], [0.028, 2.034, -8.211], [-2.296, 2.276, -6.561], [-2.347, 6.997, -6.563], [2.33, 2.324, -6.581], [-2.32, 4.639, -4.92], [-6.959, 4.639, -4.92], [2.32, 4.639, -4.92], [0.0, 0.0, -3.28], [0.0, 4.639, -3.28], [-4.639, 4.639, -3.28], [0.0, 2.32, -1.64], [0.0, 6.959, -1.64], [-4.639, 6.959, -1.64], [-2.32, 6.959, 0.0], [2.32, 2.32, 0.0], [-2.32, 2.32, 0.0], [-6.959, 4.639, 1.64], [2.32, 4.639, 1.64], [-2.32, 4.639, 1.64], [0.0, 4.639, 3.28], [-4.639, 4.639, 3.28], [0.0, 0.0, 3.28], [0.0, 6.959, 4.92], [-4.639, 6.959, 4.92], [0.0, 2.32, 4.92], [2.304, 2.292, 6.535], [-2.281, 2.398, 6.553], [-2.329, 6.907, 6.571], [2.086, 4.675, 8.094], [-6.894, 4.611, 8.217], [-2.192, 4.638, 8.329], [-4.778, 8.842, 9.363], [-4.478, 3.798, 9.758], [0.012, 5.613, 10.084], [-4.702, 6.707, 11.2], [1.052, 3.287, 11.81], [-1.344, 1.066, 11.853], [-6.381, 3.809, 12.19], [-2.178, 4.27, 12.975], [-6.544, 6.385, 13.248], [-4.336, 8.598, 13.25], [0.227, 6.517, 13.274], [-0.047, 2.117, 14.056], [2.282, 4.4, 14.065], [-2.248, 6.707, 14.32], [-4.636, 4.327, 14.32], [-0.206, 4.668, 15.13], [-2.592, 2.285, 15.132], [-4.886, 6.959, 15.16], [-7.232, 4.65, 15.161], [1.824, 2.547, 16.113], [4.15, 4.876, 16.115], [-0.496, 7.204, 16.189], [-2.782, 4.853, 16.173], [-0.69, 2.755, 17.095], [-5.355, 5.098, 17.188], [1.619, 5.086, 17.086], [-3.031, 7.42, 17.186], [-3.239, 2.995, 18.134], [-7.901, 5.324, 18.131], [-0.929, 5.304, 18.132], [-5.591, 7.653, 18.139], [-5.812, 3.238, 19.142], [-1.163, 0.923, 19.118], [-3.495, 5.559, 19.128], [1.141, 3.227, 19.117], [-3.739, 8.121, 20.128], [0.924, 5.778, 20.093], [-6.059, 5.8, 20.127], [-1.403, 3.465, 20.094], [2.998, 3.705, 21.139], [-1.644, 6.038, 21.093], [0.667, 1.392, 21.135], [-3.974, 3.711, 21.096]]}, "structure_relaxed_in_r2scan": {"lattice_angstrom": [[4.639, 4.639, 0.0], [-9.278, 4.639, 0.0], [-0.822, -2.428, 38.368]], "species": ["Mo", "Mo", "Mo", "Mo", "Mo", "Mo", "Mo", "Mo", "Mo", "Mo", "Mo", "Mo", "Mo", "Mo", "Mo", "Te", "Te", "Te", "Te", "Te", "Cd", "Cd", "Cd", "Te", "Te", "Te", "Cd", "Cd", "Cd", "Te", "Te", "Te", "Cd", "Cd", "Cd", "Te", "Te", "Te", "Cd", "Cd", "Cd", "Te", "Te", "Te", "Cd", "Cd", "Cd", "Te", "Te", "Te", "Cd", "Cd", "Cd", "Te", "Te", "Te", "Cd", "Cd", "Cd", "Te", "Te", "Te", "Te", "Te", "Mo", "Mo", "Mo", "Mo", "Mo", "Mo", "Mo", "Mo", "Mo", "Mo", "Mo", "Mo", "Mo", "Mo", "Mo", "Mo", "Mo", "Mo", "Mo", "Mo", "Mo", "Mo", "Mo", "Mo", "Mo", "Mo", "Mo", "Mo", "Mo", "Mo", "Mo", "Mo", "Mo", "Mo", "Mo"], "cartesian_positions_angstrom": [[-3.326, 8.677, -16.343], [-5.676, 6.374, -16.286], [-0.992, 3.994, -16.296], [1.341, 6.336, -16.292], [-1.255, 6.588, -15.44], [-3.541, 4.252, -15.365], [3.49, 4.28, -15.277], [1.056, 1.863, -15.29], [-6.134, 4.558, -14.318], [-3.866, 6.781, -14.274], [-1.487, 2.163, -14.279], [0.884, 4.482, -14.26], [-1.811, 5.028, -13.546], [-4.339, 2.54, -13.54], [-8.62, 4.664, -13.406], [-6.457, 7.167, -13.133], [-4.135, 4.854, -12.129], [-2.102, 7.481, -12.107], [-0.315, 3.3, -12.054], [1.926, 5.734, -11.984], [-9.16, 4.73, -10.469], [-1.05, 4.474, -9.326], [-3.798, 4.769, -9.162], [-0.05, 6.91, -8.176], [-4.695, 7.247, -8.266], [-0.002, 2.089, -8.211], [-2.323, 2.277, -6.562], [-2.398, 7.0, -6.568], [2.307, 2.325, -6.573], [-2.32, 4.639, -4.92], [-6.959, 4.639, -4.92], [2.32, 4.639, -4.92], [0.0, 0.0, -3.28], [0.0, 4.639, -3.28], [-4.639, 4.639, -3.28], [0.0, 2.32, -1.64], [0.0, 6.959, -1.64], [-4.639, 6.959, -1.64], [-2.32, 6.959, 0.0], [2.32, 2.32, 0.0], [-2.32, 2.32, 0.0], [-6.959, 4.639, 1.64], [2.32, 4.639, 1.64], [-2.32, 4.639, 1.64], [0.0, 4.639, 3.28], [-4.639, 4.639, 3.28], [0.0, 0.0, 3.28], [0.0, 6.959, 4.92], [-4.639, 6.959, 4.92], [0.0, 2.32, 4.92], [2.307, 2.284, 6.534], [-2.292, 2.36, 6.549], [-2.334, 6.887, 6.578], [2.107, 4.649, 8.108], [-6.873, 4.601, 8.207], [-2.13, 4.611, 8.302], [-4.749, 8.861, 9.354], [-4.435, 3.867, 9.762], [0.049, 5.69, 10.088], [-4.768, 6.719, 11.16], [0.983, 3.405, 11.973], [-1.3, 1.106, 11.927], [-6.409, 3.81, 12.212], [-2.369, 4.367, 12.953], [-6.546, 6.403, 13.272], [-4.344, 8.586, 13.274], [0.24, 6.512, 13.303], [-0.028, 2.07, 14.168], [2.323, 4.416, 14.122], [-2.263, 6.764, 14.381], [-4.73, 4.332, 14.398], [-0.259, 4.694, 15.053], [-2.624, 2.326, 15.092], [-4.935, 6.992, 15.188], [-7.244, 4.649, 15.186], [1.791, 2.574, 16.139], [4.136, 4.899, 16.161], [-0.495, 7.188, 16.222], [-2.789, 4.858, 16.156], [-0.704, 2.773, 17.14], [-5.372, 5.111, 17.202], [1.619, 5.08, 17.115], [-3.041, 7.432, 17.19], [-3.248, 2.995, 18.103], [-7.902, 5.326, 18.115], [-0.924, 5.308, 18.088], [-5.593, 7.649, 18.143], [-5.816, 3.252, 19.152], [-1.168, 0.928, 19.111], [-3.474, 5.553, 19.088], [1.153, 3.248, 19.11], [-3.734, 8.134, 20.114], [0.935, 5.794, 20.075], [-6.066, 5.801, 20.122], [-1.391, 3.468, 20.086], [3.009, 3.713, 21.085], [-1.635, 6.022, 21.071], [0.689, 1.389, 21.08], [-3.952, 3.714, 21.076]]}}], "notes_on_the_results": {"notes": ["in cells 1, 2, 3 and 4 the two interfaces together are rich in the semiconductor's anions, as the search could choose among a face's endings and add atoms; a real contact with fewer to draw on could have another barrier", "at electron barriers under 0.12 eV the Fermi level is inside r²SCAN's own conduction band, whose electrons may hold the barrier up", "at hole barriers under −0.04 eV the Fermi level is inside r²SCAN's own valence band, whose holes may hold the barrier up", "the search could add or remove atoms at the chemical potentials given, as if from a reservoir, and the interface energy includes what that gained; had the two crystals been their only source, with pure elements left over, the same cells would give 2.01 J/m², or less if those elements reacted in turn", "the calculated gap is 0.2 to 0.4 eV narrower than the measured one"]}, "run_times": ["structure search with the learned potential PET-MAD, 7 runs (66 to 135 atoms): 239 to 629 s each on 16 vCPUs (AMD EPYC, Intel Xeon).", "r²SCAN relaxation in our DFT code, 4 runs (66 to 135 atoms): 95 to 309 s each on 16 vCPUs (AMD EPYC).", "r²SCAN single point in our DFT code (135 atoms): 1,017 s on 16 vCPUs (Intel Xeon).", "r²SCAN single point in our DFT code (132 atoms): 233 s on 60 vCPUs (AMD EPYC).", "r²SCAN single point in our DFT code, 2 runs (66 to 99 atoms): 66 to 192 s each on 16 vCPUs (AMD EPYC, Intel Xeon)."]}